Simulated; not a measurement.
{"film": "amorphous In–W–Zn oxide (In:W:Zn = 3:1:2)", "defect": "one H in an oxygen vacancy", "series": "Single H atoms in oxygen vacancies in amorphous In–W–Zn oxide (In:W:Zn = 3:1:2), from site to site", "method": "Plane-wave PAW DFT in our DFT code, at the one k-point (¼, ¼, ¼) and at the film's own fixed lattice. r²SCAN found the structures, with the middle of a smooth cutoff at 330 eV in the searches and then at 540 eV. HSE06, DD-PBE0 and HISS are single points at those structures, at 510 eV. DD-PBE0 has 1/ε∞ = 0.254 of exact exchange, by the film's calculated ε∞, and HISS is a double range-separated hybrid. An even number of electrons was relaxed without spin, and then tested for a lower magnetic state in r²SCAN, but in the hybrids' single points only at saddles with a narrow gap, and where W has about a fifth or more of r²SCAN's highest filled level. \"HSE06, relaxed\" is no single point, but has each structure converged again in HSE06. At each charge DFT relaxed starting structures about the site, and for a full shell that stayed there a learned potential proposed more. The lowest form at the site was taken, which needn't be the lowest in the cell. Where hops were searched, it then settled, step by step, into any lower minimum that it reaches with its electrons kept, either over less than 0.2 eV or, if that minimum is no hop away, by a way no higher than its lowest hop. Values are for the settled form unless they say otherwise. No search was made for single electrons on one or two W ions, which r²SCAN may not hold. Only forms with the H on metal were searched, and a hydroxyl beside trapped electrons may lie lower, as one did by 1.1 eV in r²SCAN in a cell of amorphous SnO₂. Further electrons count as the defect's if a metal within 4.2 Å of the H has a good share of them, so their trap may be a new bond beside it. Some starts at −1 moved metals, an O or the H by 1 to 3 Å to make room for one, and how fast such a form arises is unknown. The learned potential followed up only the first round of those starts, and only where that gave a new or lower form. A formation energy has the Fermi level at the conduction edge, counts O from ½O₂ and H from ½H₂ at rest, and has Kumagai and Oba's correction for a charge's images. A level (q/q′) is the Fermi level at which those charges tie. Levels are counted from the same method's conduction edge in the perfect cell, with its atoms at rest, so a negative one is in the gap and a positive one in the band. That edge is at Γ, from a 2×2×2 mesh. Electrons that spread over more than a quarter of the atoms are the band's, and give no value. Atoms' shares and charges, lengths and harmonic wavenumbers are r²SCAN's. A free energy adds the ideal gas and three modes for each atom that comes or goes, and no other change in the film's vibrations or edges. To see whether the glass itself had relaxed, each full shell's form was undone, with any missing O put back in the best of up to 25 holes. A form one hop away wasn't, and may include such a gain. It's the end of one of the lowest few hops, and others may end lower. A metal counts as bonded to O and to H within 2.65 and 2.45 Å for In, 2.55 and 2.25 Å for W and 2.5 and 2.25 Å for Zn. A bond to O is broken or made if it passes that by 0.15 Å on both sides. Coordinates are in Å from the O, the vacant site, the H or the middle of two H.", "film's_making": "The film is modelled by 6 cubic and periodic cells of 155 atoms, with no surface and no hydrogen of their own. They're fully oxidised (In at +3, W at +6, Zn at +2), so no cation dopes them, and they have no carriers. A learned potential cooled each from a melt, at 30 K/ps from 1,900 to 700 K, at no pressure. Its cations began mixed at random, and cells so small can't show whether they would separate. r²SCAN relaxed the cells to zero pressure, though a cube keeps a shear stress, mostly of 1 to 2 GPa, and aged them: it put a vacancy (neutral, and +2) or a proton at each O, or a hydride beside each metal atom, relaxed, undid that and relaxed again, and kept forms that were over 0.04 eV lower with no O–O or metal–metal bond. A wider search can still find lower ones. A sputtered or ALD film isn't made so, and its structure may differ.", "known_errors": "A random sample of defects was repeated, across some tens of amorphous oxides of In or Sn with various other cations. At the same structures, 34 r²SCAN levels differed in VASP by 0.03 eV, and 70 formation energies by 0.05 (root mean squares; 2 and 4% of the gap). From each method's conduction edge, 136 levels lay on average 0.53 eV higher in r²SCAN than in the RPA with G₀W₀'s edge, and 0.38 higher in HSE06 (20 and 14% of G₀W₀'s gap). DD-PBE0's and HISS's differed from the RPA's by 2 and 4% of it (root mean squares), though their gaps are 19 and 23% wider. None of those was a one-electron level, or that of a hydroxyl's own search. The following tests are of the same methods in amorphous In–Ga–Zn oxides, and not in this film. At 34 sites r²SCAN's search was repeated with twice the effort and another seed. Of their 60 forms, 49 kept their energy within 0.05 eV. Seven came out lower, by up to 0.4 eV (about 30% of r²SCAN's gap), and four higher, by up to 0.75. Forms in five compositions were relaxed again in cells eight times as large, in r²SCAN at the lower cutoff and with no new search. Some bare vacancies then gave their electrons to the band, and fell by 0.4 to 1.5 eV (30% of r²SCAN's gap or more), so the small cell can hold forms that a film wouldn't. They were all three neutral ones whose filled level lay within 0.3 eV of the conduction edge, three of 13 from there to 0.7, and seven of nine at +1 within 0.6, but none of 13 deeper forms. With electrons kept at the defect, 39 levels moved by 0.05 eV (root mean square; 4% of that gap), and 81 formation energies by 0.06, but 20 others, in which more than five atoms move over 0.5 Å, by 0.18 (15%). Those tests were made before starts that rearrange the film were added at −1. With about twice the starts, that form's energy then stayed within 0.05 eV at 11 of 16 sites, fell at two, by up to 0.7 eV (about half of r²SCAN's gap), and rose at three, by up to 0.5. In cells eight times as large, 20 forms with two electrons trapped beside one H were relaxed again too. Five of the nine whose filled level lay over r²SCAN's conduction edge or within 0.3 eV of it gave them to the band, but none of 11 deeper ones. With their electrons kept, their levels moved by 0.05 eV (root mean square; 3% of r²SCAN's gap).", "lab_check": "Nothing that this method gives for defects in this film has been checked against measurements. Against six measured amorphous oxides with Sn or Mg, HSE06's gaps were on average 31% too narrow, and HISS's and DD-PBE0's 12 and 15% off (root mean squares). What follows is of the same method in oxides of In, Ga and Zn alone. We found no measured thermodynamic level or formation energy of this defect in an amorphous film, so those and their trends with composition are unchecked. In crystalline ZnO, r²SCAN makes H on an O site a shallow donor, as is observed. Five of hydrogen's harmonic wavenumbers in crystalline ZnO and In₂O₃ were 5.3% from measured ones in r²SCAN (root mean square, with the stretches' anharmonicity taken out), which just misses our bar of 5%. This defect's two were 8% low and 5% high. HSE06's gap of amorphous InGaZnO₄ is 21% under measured ones, and DD-PBE0's and HISS's are 8 to 9% over.", "cell": {"atoms": "In30 W10 Zn20 O95", "side_Å": 12.61, "film's_density_g/cm³": 6.67}, "site": "cell 3, site 70 (In2W), an O that was chosen at random, apart from its cell's others", "that_O_in_the_perfect_film": {"its_metals_(and_how_many_O_each_has)": "W at 1.87 Å (6 O), In at 2.21 Å (6 O), In at 2.38 Å (5 O)", "Bader_charge_e": -1.22, "electron's_potential_energy_over_the_mean_at_O_eV": -0.7, "atoms_within_3.5_Å_xyz": "O 0.00 0.00 0.00; W 0.38 0.66 1.71; In 1.17 -0.62 -1.77; In -1.94 0.64 -1.22; O -1.48 0.63 2.18; O 2.35 0.70 1.27; O -0.53 0.31 -2.69; O -2.52 -1.10 -0.32; O 0.86 -0.91 2.52; In -1.15 -2.57 0.03; O 0.33 2.53 1.45; O 0.00 -2.49 -1.76; O 1.30 2.27 -1.56; O -2.06 2.49 -0.39; In -0.14 3.31 -0.57"}, "cell's_gap_eV": {"r²SCAN": 1.84, "HSE06": 2.94, "DD-PBE0": 3.7, "HISS": 3.83, "HSE06, relaxed": 3.01}, "calculated_static_permittivity_in_the_correction": 18.7, "charges": [{"charge": "+1", "starting_structures": "28", "hydrogen_is": "H on metal", "hydrogen": [{"nearest_O_Å": 2.383, "its_metals": "W at 1.93 Å (5 O), In at 1.96 Å (5 O)", "Bader_charge_e": -0.45}], "has_settled_at_another_O_site": {"its_metals_(and_how_many_O_each_has)": "W at 1.83 Å (6 O), In at 2.12 Å (6 O)", "Bader_charge_e": -1.11, "electron's_potential_energy_over_the_mean_at_O_eV": -0.15}, "from_the_chosen_site_Å": 2.89, "film's_change": {"furthest_move": "O by 2.67 Å", "move_over_0.5_Å": "1 O", "bonds_broken": "2 In–O", "bonds_made": "1 In–O"}, "atoms_within_3.5_Å_xyz": "H 0.00 0.00 0.00; W -0.21 1.67 -0.94; In 0.64 0.21 1.84; O 1.61 1.37 -1.10; O -0.01 2.19 1.09; O -0.58 -2.32 -1.00; O -2.06 1.52 -0.44; O -1.63 -0.07 2.04; O -0.56 0.82 -2.56; Zn -2.97 -0.06 0.46; O 2.73 0.32 1.54; In 3.12 -0.16 -0.66; O 2.53 -2.10 -0.59; O -2.91 -1.78 -0.55", "H's_wavenumbers_cm⁻¹": [1321, 1134, 800], "formation_energy_eV": {"r²SCAN": 3.36, "HSE06": 3.37, "DD-PBE0": 3.72, "HISS": 3.95, "HSE06, relaxed": 3.4}, "of_which_the_images'_correction_in_r²SCAN_eV": 0.06, "formation_energy_at_the_chosen_site,_before_it_settles_eV": {"r²SCAN": 4.21, "HSE06": 4.26, "DD-PBE0": 4.62, "HISS": 4.95, "HSE06, relaxed": 4.3}, "to_add_for_a_free_energy_eV": {"for its H, against 0.05 bar of H₂": {"100 °C": 0.32, "250 °C": 0.44}, "note": "Those two gases can't be in equilibrium together. In H₂, water sets a far lower potential for O, which wasn't calculated."}}, {"charge": "0", "starting_structures": "10, of which 3 gave electrons to the conduction band", "hydrogen_is": "H on metal", "hydrogen": [{"nearest_O_Å": 2.499, "its_metals": "W at 1.91 Å (5 O), In at 1.97 Å (5 O)", "Bader_charge_e": -0.52}], "trapped_electrons": {"of_the_highest_filled_level": "W with 5 O has 53% (and gains 0.45 e)"}, "from_the_chosen_site_Å": 0.5, "film's_change": {"furthest_move": "O by 1.03 Å", "move_over_0.5_Å": "4 O and 1 In", "bonds_broken": "1 In–O and 1 Zn–O", "bonds_made": "1 In–O and 1 Zn–O"}, "trapped_electrons'_Kohn–Sham_level_eV": {"r²SCAN": -0.26, "HSE06": -1.24, "DD-PBE0": -2.0, "HISS": -2.24, "HSE06, relaxed": -1.22}, "formation_energy_eV": {"r²SCAN": 4.45, "HSE06": 4.17, "DD-PBE0": 4.17, "HISS": 4.24, "HSE06, relaxed": 4.18}}, {"charge": "−1", "starting_structures": "55, of which 23 gave electrons to the conduction band, 4 trapped their charge elsewhere in the film and 5 went to another place or bonding", "hydrogen_is": "H on metal", "hydrogen": [{"nearest_O_Å": 2.341, "its_metals": "W at 1.75 Å (5 O), In at 2.26 Å (5 O), In at 2.30 Å (4 O), In at 2.40 Å (4 O)", "Bader_charge_e": -0.45}], "trapped_electrons": {"of_the_highest_filled_level": "W with 5 O has 21% (and gains 0.51 e), In with 4 O has 19% (and gains 0.72 e)", "closest_of_those_metals": "W–In at 2.97 Å, against 3.79 in the perfect film"}, "from_the_chosen_site_Å": 1.19, "film's_change": {"furthest_move": "O by 1.14 Å", "move_over_0.5_Å": "5 O and 2 In", "bonds_broken": "3 In–O and 1 Zn–O", "bonds_made": "2 In–O and 2 Zn–O"}, "atoms_within_3.5_Å_xyz": "H 0.00 0.00 0.00; W 0.52 -0.38 1.63; In -0.27 2.19 -0.48; In 1.08 -1.83 -0.90; O -0.47 1.61 1.63; In -1.81 -0.47 -1.50; O -1.11 -1.11 1.88; O 2.13 0.59 1.26; O 1.22 1.49 -1.67; O -2.19 1.37 -0.76; O -0.19 -1.06 -2.67; O -2.39 -2.16 -0.46; In 3.06 0.97 -0.81; O 2.81 -0.94 -1.62; O 1.61 -1.90 2.29", "H's_wavenumbers_cm⁻¹": [1746, 1022, 783], "trapped_electrons'_Kohn–Sham_level_eV": {"r²SCAN": -0.76, "HSE06": -1.45, "DD-PBE0": -2.18, "HISS": -2.06, "HSE06, relaxed": -1.45}, "formation_energy_eV": {"r²SCAN": 4.4, "HSE06": 3.97, "DD-PBE0": 3.65, "HISS": 3.97, "HSE06, relaxed": 3.95}, "of_which_the_images'_correction_in_r²SCAN_eV": 0.06, "to_add_for_a_free_energy_eV": {"note": "Those two gases can't be in equilibrium together. In H₂, water sets a far lower potential for O, which wasn't calculated."}}], "level_(+1/−1)_from_the_conduction_edge_eV": {"r²SCAN": 0.52, "HSE06": 0.3, "DD-PBE0": -0.04, "HISS": 0.01, "HSE06, relaxed": 0.27}, "stable_charge_at_the_conduction_edge,_before_any_hop": {"r²SCAN": "+1", "HSE06": "+1", "DD-PBE0": "−1", "HISS": "+1", "HSE06, relaxed": "+1"}, "those_methods_agree_on_it": false, "formation_energy_of_this_site's_vacancy_with_no_H,_before_any_settling_elsewhere,_by_charge_eV": {"0": {"r²SCAN": 4.26, "HSE06": 4.0, "DD-PBE0": 4.03, "HISS": 4.38, "HSE06, relaxed": 4.01}}, "energy_of_filling_it_from_H₂,_for_each_H,_with_electrons_at_the_conduction_edge_eV": {"from charge 0 to +1": {"r²SCAN": -0.05, "HSE06": 0.27, "DD-PBE0": 0.59, "HISS": 0.57, "HSE06, relaxed": 0.29}}, "repeats": [{"method": "Exact exchange with RPA correlation in our DFT code, on r²SCAN's orbitals, with a screening cutoff of 200 eV and at the same k-point and structures. The program warns of so coarse a mesh, but in one InGaZnO₄ cell a 2×2×2 one moved a level and two barriers by under 0.01 eV (about 1% of a barrier). The gap and the edge are G₀W₀'s, on r²SCAN, with a 2×2×2 mesh and a screening cutoff of 100 eV, and the images' correction is r²SCAN's.", "cell's_gap_eV": 3.26, "level_(+1/−1)_from_the_conduction_edge_eV": -0.08}], "notes": ["At charge +1, it settled outside the places or the bonding that were searched, and the values are for where it went.", "At charge 0, in r²SCAN, the highest filled level lies over the conduction edge or within 0.6 eV of it, so in a larger cell the band may take its electrons.", "At charge −1, a start in which the vacancy or its H went to another place or bonding lay 0.1 eV lower in the search.", "At charge −1, the film doesn't go back once the defect is undone, but in r²SCAN stays 0.05 eV over where it began."], "note_on_the_runs": "A run of rough relaxations has up to four, with the time of all and the steps of the longest.", "run_times": ["rough r²SCAN relaxations of a search, in our DFT code, 50 runs (155 atoms): 56 to 4,204 s each on 4 vCPUs (AMD EPYC, Intel Xeon).", "relaxations with a learned potential, and not DFT (155 atoms): 9 s on one shared H100.", "r²SCAN relaxation and single point, in our DFT code, 6 runs (155 atoms): 223 to 874 s each on 8 vCPUs (AMD EPYC, Intel Xeon).", "single points in HSE06, DD-PBE0, HISS, with the search for lower states, in our DFT code, 5 runs (155 atoms): 51 to 141 s each on one H100.", "HSE06 relaxation and single point, in our DFT code, 5 runs (155 atoms): 24 to 63 s each on one H100.", "r²SCAN force constants by finite differences, in our DFT code, 3 runs (155 atoms): 333 to 443 s each on 8 vCPUs (Intel Xeon).", "the molecule O₂ in each method, in our DFT code (2 atoms): 59 s on one H200.", "the molecule H₂ in each method, in our DFT code (2 atoms): 42 s on one H200.", "single point with r²SCAN, then GW, in our DFT code (155 atoms): 45 s on one H100.", "single point with r²SCAN, then the RPA, in our DFT code, 2 runs (155 atoms): 85 s each on one H100.", "single points in r²SCAN, HSE06, DD-PBE0, HISS, with the search for lower states, in our DFT code (155 atoms): 117 s on one H100.", "single points in HSE06, with the search for lower states, in our DFT code (155 atoms): 39 s on one H100."]}